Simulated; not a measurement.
{"formula": "HoN", "space_group": "Fm-3m", "property": "relaxed structure and ground state", "method": {"name": "RPBE", "program": "our DFT code", "in_general": "The crystal is relaxed with density functional theory in our DFT code, a plane-wave PAW code, using RPBE, a GGA functional, with spin. DFT starts from a learned potential's guess (PET-MAD or PET-OMat) where that lies near the starting structure, and from the starting structure too where the guess goes far. A few collinear magnetic orders are tried wherever a moment survives, and the relaxation keeps the starting symmetry unless such an order lowers it. All this is at 0 K, for perfectly ordered crystals, without zero-point energy, spin–orbit coupling, a Hubbard U or long-range dispersion forces.", "caveats": ["Holding 4f in the core can leave false steps in formation energy against La and Lu, which keep it in the valence. We haven't measured them in RPBE. A frozen 4f shell overstates the lanthanides' contraction. In our r²SCAN tests against measured cells, insulators' volumes were typically 2% too large with Pr or Nd and 1 to 2% too small with Dy to Tm, against 0.5% too large with Y, La or Lu.", "Our PAW files hold the 4f electrons of Ho in the core, as those of a trivalent ion, so its 4f moments and levels are left out unless a method treats that shell by name."]}, "notes": ["Ho is calculated as trivalent, with its 4f electrons held in the core, so their moment and levels are left out. Its PAW file is pslibrary's, regenerated by Quantum ESPRESSO 7.5's atomic code with an added f projector that was set by agreement with VASP.", "Holding 4f in the core can leave false steps in formation energy against La and Lu, which keep it in the valence. We haven't measured them in RPBE. A frozen 4f shell overstates the lanthanides' contraction. In our r²SCAN tests against measured cells, insulators' volumes were typically 2% too large with Pr or Nd and 1 to 2% too small with Dy to Tm, against 0.5% too large with Y, La or Lu."], "structure": {"cell": {"a": 4.913}, "sites": [["Ho", "4a", 0, 0, 0], ["N", "4b", 0.5, 0.5, 0.5]], "relaxed_in": "RPBE", "starting_structure": "a measured one from the Crystallography Open Database", "before_relaxation": {"space_group": "Fm-3m", "cell": {"a": 4.87}, "sites": [["Ho", "4a", 0, 0, 0], ["N", "4b", 0.5, 0.5, 0.5]]}}, "values": {"volume_Å3_per_atom": 14.82, "density_g_per_cm3": 10.02, "formation_energy_eV_per_atom": -1.548, "band_gap_eV": 0.18, "least_direct_gap_eV": 0.6, "magnetic_order_without_4f_moments": "none"}, "measured": ["Measured at an unlisted temperature: a = 4.870 Å (Child et al., Physical Review 131, 922, 1963; COD 1537714). The relaxed volume is 2.7% larger."], "notes_on_the_results": {"notes": ["Relaxed HoN: space group Fm-3m, 2 atoms in the primitive cell, 14.82 Å³ per atom, 10.02 g/cm³", "Neighbours: Ho has 6 N at 2.46 Å and 12 Ho at 3.47 Å [HoN₆ octahedron]. N has 6 Ho at 2.46 Å.", "Formation energy: −1.548 eV per atom, from hcp Ho (space group P6_3/mmc) and N₂ molecules.", "Magnetism: no moments survive from a start with parallel spins. Ho's 4f moment is left out, since its 4f electrons are held in the core.", "Band gap (RPBE): 0.18 eV, indirect, from Γ to X. The least direct gap is 0.60 eV, at X."]}, "run_times": {"this_calculation": ["Our DFT code, RPBE single point, 5 runs (2 atoms): from 1 s (7×7×7 k-mesh, spin-polarised) to 1 s (7×7×7 k-mesh, light settings) on 4 vCPUs (AMD EPYC), summing to 5 s.", "Our DFT code, RPBE relaxation (2 atoms, 9×9×9 k-mesh, 6 steps): 2 s on 4 vCPUs (AMD EPYC).", "Our DFT code, RPBE single point with band energies, 2 runs (2 atoms, 9×9×9 k-mesh): 1 s (bands at 133 k-points) and 1 s (bands at 13 k-points) on 4 vCPUs (AMD EPYC).", "Together these used 36 vCPU-seconds."]}}